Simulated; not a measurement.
{"formula": "NdGa", "space_group": "Cmcm", "property": "relaxed structure and formation energy", "method": {"name": "r²SCAN", "program": "our DFT code", "known_error": "On compounds of trivalent lanthanides with 4f in the core in our tests, it missed measured volumes by 1.5% and five formation enthalpies by 0.1 eV per atom on average. Its competing phases and elements may have used one too. Put on one zero, their energies agreed within 0.13 meV per atom in nine of ten, but about one magnetic run in fifty ended in another state."}, "notes": ["A learned potential took the relaxation's first steps, and DFT finished it. No distortion of lower symmetry was looked for, except any that an order of spins or orbitals brings, so the crystal may be unstable against one.", "The hull is built from a list of measured and predicted phases of these elements, in the same method. Most of those were relaxed by a learned potential and then loosely by DFT, which in a few left the potential's cell as it was.", "The states at the Fermi level are averaged over about 0.1 eV.", "The formation energy is relative to double hcp Nd and α-Ga.", "Nd is calculated as trivalent, with its 4f electrons held in the core, so their moment and levels are left out. Its PAW file is pslibrary's, regenerated with an added f projector that was set by agreement with VASP.", "Holding 4f in the core leaves false steps in formation energy from one lanthanide to the next. The energy above the hull mostly cancels these steps. A frozen 4f shell overstates the lanthanides' contraction. In our r²SCAN tests against measured cells, insulators' volumes were typically 2% too large with Pr or Nd and 1 to 2% too small with Dy to Tm, against 0.5% too large with Y, La or Lu."], "caution": "Some of these results are doubtful; see the notes after them.", "structure": {"cell": {"a": 4.476, "b": 11.261, "c": 4.186}, "sites": [["Nd", "4c", 0, 0.1401, 0.25], ["Ga", "4c", 0, 0.4302, 0.25]], "relaxed_in": "r²SCAN", "before_relaxation": {"source": "a measured one from the Crystallography Open Database", "space_group": "Cmcm", "cell": {"a": 4.435, "b": 11.23, "c": 4.182}, "sites": [["Nd", "4c", 0, 0.1421, 0.25], ["Ga", "4c", 0, 0.4237, 0.25]]}}, "values": {"formation_energy_eV_per_atom": -0.7, "energy_above_hull_meV_per_atom": 0, "band_gap_eV": 0.0, "states_at_fermi_level_per_eV_per_atom": 0.78, "unenhanced_sommerfeld_coefficient_mJ_per_K2_per_mol_of_atoms": 1.85, "density_g_per_cm3": 6.74, "volume_Å3_per_atom": 26.38, "magnetic_order_without_4f_moments": "ferromagnetic", "kind_of_order_is_decided_in_this_method": true, "net_moment_without_4f_moments_μB_per_formula_unit": 0.28, "dimensions_of_bonding": 3, "is_polar": false, "nearest_neighbours_Å": {"Ga–Ga": 2.62, "Nd–Ga": 3.16}, "neighbours": {"Nd": "7 Ga (4 at 3.16, 2 at 3.26 and 1 at 3.27 Å) and 6 Nd (2 at 3.79 and 4 at 3.94 Å)", "Ga": "2 Ga at 2.62 Å (106° apart) and 7 Nd (4 at 3.16, 2 at 3.26 and 1 at 3.27 Å)"}, "lowest_mixture_of_other_formulas": [{"formula": "Nd3Ga4", "space_group": "Immm", "share_of_atoms": 0.583, "formation_energy_eV_per_atom": -0.75, "structure_is_from": "OQMD"}, {"formula": "Nd3Ga2", "space_group": "I4/mcm", "share_of_atoms": 0.417, "formation_energy_eV_per_atom": -0.576, "structure_is_from": "the Materials Project"}], "energy_above_that_mixture_meV_per_atom": -23}, "measured": ["Measured at an unlisted temperature: a = 4.435 Å, b = 11.230 Å and c = 4.182 Å (Monatshefte für Chemie 98, 1935, 1967; COD 1522779). The relaxed volume is 1.3% larger. In the measured cell, the relaxed fractional coordinates put every atom within 0.08 Å of its measured place.", "The measured magnetic order is ferromagnetic, by magnetisation, at low temperature (Zheng et al., AIP Advances, 2018). The calculation holds the 4f electrons of Nd in the core, and so leaves out their moments.", "The measured Curie temperature is 42 K, from magnetisation at 0.01 T (Zheng et al., AIP Advances, 2018). The calculation holds the 4f electrons of Nd in the core, and so leaves out their moments.", "A real order can be non-collinear, or repeat over a longer distance than any of the few arrangements that are calculated.", "Measured: volume 26.04 Å³/atom (diffraction)."], "notes_on_the_results": {"notes": ["Its only moments lie outside the 4f shells of Nd. The real crystal's order would be set by the 4f moments, which are left out.", "Learned potentials relaxed some other structures of this formula and put them higher, and DFT didn't calculate them. The nearest are in space groups Pbcm and Pm-3m, and are estimated to lie about 90 and 90 meV per atom higher.", "The relaxed crystal is itself among the listed phases, one from the Materials Project, and the Materials Project or the COD lists a sample in its space group.", "DFT often gives a metal weak moments, outside its 4f shells, that the real one lacks, so this one's may not be real."]}, "run_times": {"relaxation_and_ground_state": ["Our DFT code, r²SCAN single point, 9 runs: from 7 s (4 atoms, 336 k-points, light settings) to 38 s (8 atoms, 168 k-points, spin-polarised, light settings) on 4 vCPUs (AMD EPYC), summing to 2.5 min.", "Our DFT code, r²SCAN single point (8 atoms, 192 k-points, spin-polarised, light settings): 13 s on 16 vCPUs (AMD EPYC).", "Our DFT code, r²SCAN relaxation, 3 runs (4 atoms): from 12 s (420 k-points, spin-polarised, 5 steps) to 19 s (2,048 k-points, spin-polarised, 4 steps) on 16 vCPUs (AMD EPYC), summing to 43 s.", "Our DFT code, r²SCAN relaxation (4 atoms, 420 k-points, 5 steps): 14 s on 4 vCPUs (AMD EPYC).", "Our DFT code, r²SCAN single point with band energies (4 atoms, 2,048 k-points, bands at 351 k-points, spin-polarised): 23 s on 16 vCPUs (AMD EPYC).", "Together these used 32 vCPU-minutes."]}}